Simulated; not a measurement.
{"material": "amorphous SiO₂/largely crystalline HfO₂ with an oxide layer of Ca", "family": "dipole layers between amorphous silica and largely crystalline hafnia", "design": {"dopant": "Ca", "codopant": null, "share": 50}, "added_cations_1e14_per_cm2": {"Ca": 7.26}, "method": "Learned potentials made this structure. NEP89 quenched the two films, and PET-MAD relaxed them, and then, with every mass set to 25 u, melted the middle of the stack at 5000 K, held it at 3200 K for 4.5 ps, cooled it to 1400 K in 9 ps and then to 100 K, and relaxed it. r²SCAN at 500 eV (PAW, Γ point, dipole correction) then relaxed it for up to 12 steps, towards 0.12 eV/Å. Atoms tagged 0 stayed where the potentials put them, and those tagged 2 moved as one body. The undoped stacks' and crystalline oxides' values were calculated beforehand in the DFT code, with the same PAW files. A threshold shift is the vacuum step of a blank, which is the same stack with a layer of HfO₂, less this stack's.", "check_against_measurements": "This method missed its check: for six elements, differences between mean shifts were 0.32 V off, where 0.25 was allowed and predicting no change gives 0.44. That supports a large change's direction, and not its size. The other quantities are unchecked. No measured shift was compared for Ca.", "limits": "There is no silicon channel, gate metal or fixed charge, and the layer was put at the interface by hand. The potentials have no explicit long-range electrostatics. PET-MAD's energies favour large dipoles more than r²SCAN's do, so it probably exaggerates differences between layers. The slab's free faces can set its gap. The melt's height is fixed by an assumed volume for each oxide, which the added thickness mostly repeats.", "note": "This is one small glass. Its step scatters from glass to glass by 0.6 to 1.2 V, depending on the layer, so only the mean of many is a prediction. A state's shares are as the DFT code divides it among the atoms, and another division would give other shares.", "zero_of_the_shifts": "The blank only adds HfO₂ to HfO₂, which should shift nothing, yet its vacuum step lies 0.26 ± 0.05 V from that of the stack with no layer, for an unknown cause. So the zero of these shifts is unsure by about that much, and those from the blank were mostly more negative than the measured ones.", "threshold_shift_of_all_cells_V": {"mean": -0.842, "standard_error": 0.079, "cells": 128, "mean_from_the_stack_with_no_layer": -0.578}, "r2SCAN": {"vacuum_step_hafnia_less_silica_eV": -0.703, "slab_gap_eV": 4.062, "highest_filled_state_shares": {"O": 0.95, "Si": 0.0, "Hf": 0.05, "Ca": 0.0}, "lowest_empty_state_shares": {"O": 0.54, "Si": 0.03, "Hf": 0.39, "Ca": 0.04}, "threshold_shift_V": -0.972, "largest_force_left_eV_per_angstrom": 0.117, "dopants": {"Ca": {"effective_coordination_number": 4.59, "oxygen_bond_angstrom": 2.332, "share_of_its_oxygens_on_Si": 0.8, "share_of_its_oxygens_on_Hf": 0.4}}, "Si_O_Si_bridges": 35, "oxygens_on_one_Si": 26, "O_O_bonds": 0}, "structure_from_the_learned_potentials": {"cell_angstrom": [10.5, 10.5, 29.0], "elements": "O O O Si O O O Si Si Si O O O O Si O O O O O O O O O O Si Si O O O Si Si O Si O O Si O O O Si Si Si O Si O O Si O O O O O O O O Si O Si O O Si Si O Si O Si Si O Si O O O Hf O O Hf O O Hf O O O Hf O O Hf Hf Hf O O Hf Hf O O O Hf Hf O O O O O O O Hf O Hf Hf Hf O O O O O O O Hf O O Hf O O Hf O Hf O O O Hf Hf O Hf O O O O O O O O Hf Hf O Ca Ca O Ca O Ca O Ca O O Ca O O O Ca Ca", "tags": "1001110110101101100000101001101011100010000010100111001000101100001101112212211111121222211122112122221221111212122211112211211111112121122221211111111111111111", "positions_angstrom": [[6.96, 7.58, 18.06], [8.244, 7.063, 5.317], [1.873, 1.411, 7.136], [0.737, 4.796, 16.078], [1.797, 4.577, 12.255], [2.262, 6.482, 10.426], [1.326, 9.439, 7.405], [7.867, 8.469, 12.226], [9.696, 2.568, 9.795], [7.905, 9.722, 8.612], [6.023, 1.283, 11.61], [9.821, 8.393, 6.595], [9.233, 7.803, 11.755], [1.423, 7.068, 12.94], [4.308, 3.884, 6.525], [5.154, 4.855, 17.055], [4.996, 3.911, 10.631], [9.495, 9.501, 8.942], [7.973, 9.884, 5.402], [5.726, 4.216, 5.802], [7.394, 2.097, 5.669], [3.8, 10.243, 7.63], [1.07, 0.119, 16.975], [7.485, 3.846, 7.718], [7.455, 5.919, 9.424], [7.238, 3.66, 6.106], [0.405, 1.994, 6.885], [0.392, 2.56, 10.908], [7.662, 8.014, 13.803], [1.698, 5.361, 7.872], [5.258, 2.019, 15.406], [2.68, 9.256, 8.253], [2.463, 3.783, 9.908], [1.966, 8.406, 13.857], [8.522, 1.624, 10.467], [7.784, 0.582, 7.731], [1.443, 4.853, 6.341], [3.001, 4.612, 5.831], [2.35, 9.371, 19.69], [8.394, 4.509, 5.327], [8.338, 4.94, 8.576], [3.43, 1.327, 7.526], [1.965, 6.646, 8.811], [0.536, 7.417, 8.868], [6.237, 7.704, 19.485], [4.382, 4.26, 8.129], [9.274, 4.108, 9.633], [0.031, 8.687, 7.998], [7.431, 8.528, 7.574], [2.409, 9.629, 9.804], [2.429, 9.397, 12.691], [4.629, 3.256, 14.589], [0.649, 3.451, 6.249], [0.347, 5.81, 5.538], [7.056, 9.979, 9.929], [4.195, 2.248, 6.438], [9.213, 5.822, 5.853], [9.158, 5.789, 7.48], [1.835, 3.214, 11.284], [9.852, 1.128, 6.005], [3.969, 6.345, 12.447], [0.355, 0.022, 15.478], [8.248, 0.815, 6.178], [3.086, 7.684, 8.192], [8.273, 8.459, 6.158], [10.147, 2.132, 8.281], [2.427, 6.077, 12.041], [4.002, 3.456, 9.486], [3.798, 1.894, 8.998], [7.365, 0.621, 11.092], [0.73, 9.146, 14.666], [6.385, 7.999, 11.675], [9.13, 1.017, 21.407], [5.207, 9.853, 22.108], [8.003, 4.957, 18.058], [3.933, 2.711, 23.306], [5.406, 6.174, 21.795], [3.701, 7.806, 17.43], [9.508, 7.901, 21.001], [4.456, 3.488, 18.361], [0.094, 0.045, 19.463], [10.212, 5.47, 19.449], [7.59, 10.407, 18.942], [2.826, 7.736, 23.052], [10.163, 4.387, 14.955], [1.038, 4.387, 21.613], [5.3, 2.64, 21.765], [7.76, 0.974, 22.944], [0.369, 6.383, 21.595], [3.794, 0.07, 17.883], [0.402, 4.002, 17.5], [2.024, 0.553, 18.714], [2.586, 4.39, 22.915], [3.387, 9.691, 23.501], [8.819, 3.723, 21.052], [7.146, 7.092, 20.681], [10.468, 2.585, 21.872], [5.75, 0.454, 18.558], [6.006, 8.122, 22.597], [6.855, 5.961, 23.293], [3.792, 4.294, 21.27], [6.321, 4.359, 21.388], [2.28, 4.622, 15.545], [8.72, 9.495, 22.906], [1.132, 8.331, 22.143], [9.613, 6.61, 17.727], [0.375, 2.742, 19.803], [5.645, 7.178, 13.492], [9.137, 3.577, 19.024], [7.981, 7.595, 22.467], [5.324, 2.179, 17.067], [9.129, 2.644, 23.425], [6.03, 9.961, 16.767], [1.455, 2.72, 23.478], [1.557, 6.145, 23.356], [1.11, 0.728, 21.937], [5.247, 9.056, 14.293], [6.767, 6.063, 16.837], [8.874, 2.042, 17.794], [2.704, 2.588, 18.732], [10.218, 9.824, 21.344], [3.86, 7.764, 21.394], [5.056, 6.56, 19.59], [4.276, 9.46, 16.009], [6.144, 0.031, 23.683], [3.537, 6.082, 16.352], [6.785, 1.789, 14.862], [5.468, 9.14, 19.78], [5.339, 6.64, 15.452], [1.554, 4.399, 19.356], [3.214, 7.663, 19.432], [3.026, 5.157, 18.174], [7.892, 4.287, 22.791], [8.008, 10.146, 12.282], [6.423, 0.912, 21.379], [1.895, 6.376, 20.138], [9.248, 10.494, 15.871], [6.654, 2.726, 23.274], [9.285, 6.02, 22.803], [3.81, 0.914, 21.43], [4.011, 6.002, 23.314], [9.254, 10.443, 18.007], [2.686, 1.11, 23.076], [5.491, 2.356, 19.579], [5.808, 3.38, 12.677], [0.719, 8.714, 11.125], [9.655, 8.47, 17.944], [7.244, 10.033, 14.778], [0.565, 1.414, 14.726], [8.965, 6.117, 13.701], [4.078, 0.848, 15.197], [2.473, 2.567, 14.321], [0.758, 6.366, 16.604], [2.734, 2.147, 12.068], [5.733, 6.103, 10.507], [6.728, 5.507, 13.073], [8.49, 6.437, 15.984], [2.976, 7.838, 14.99], [9.054, 2.429, 15.559], [3.762, 0.235, 11.381]]}, "structure_after_r2SCAN": {"cell_angstrom": [10.5, 10.5, 29.0], "elements": "O O O Si O O O Si Si Si O O O O Si O O O O O O O O O O Si Si O O O Si Si O Si O O Si O O O Si Si Si O Si O O Si O O O O O O O O Si O Si O O Si Si O Si O Si Si O Si O O O Hf O O Hf O O Hf O O O Hf O O Hf Hf Hf O O Hf Hf O O O Hf Hf O O O O O O O Hf O Hf Hf Hf O O O O O O O Hf O O Hf O O Hf O Hf O O O Hf Hf O Hf O O O O O O O O Hf Hf O Ca Ca O Ca O Ca O Ca O O Ca O O O Ca Ca", "tags": "1001110110101101100000101001101011100010000010100111001000101100001101112212211111121222211122112122221221111212122211112211211111112121122221211111111111111111", "positions_angstrom": [[6.685, 7.356, 17.882], [8.244, 7.063, 5.317], [1.873, 1.411, 7.136], [0.521, 4.635, 15.891], [1.742, 4.495, 12.188], [2.268, 6.412, 10.386], [1.326, 9.439, 7.405], [7.751, 8.434, 12.118], [9.648, 2.547, 9.779], [7.905, 9.722, 8.612], [5.955, 1.274, 11.554], [9.821, 8.393, 6.595], [9.121, 7.797, 11.628], [1.284, 6.976, 12.822], [4.308, 3.884, 6.525], [4.908, 4.698, 16.912], [4.896, 3.928, 10.638], [9.495, 9.501, 8.942], [7.973, 9.884, 5.402], [5.726, 4.216, 5.802], [7.394, 2.097, 5.669], [3.8, 10.243, 7.63], [0.878, -0.071, 16.806], [7.485, 3.846, 7.718], [7.416, 5.911, 9.386], [7.238, 3.66, 6.106], [0.405, 1.994, 6.885], [0.327, 2.502, 10.9], [7.537, 7.963, 13.684], [1.698, 5.361, 7.872], [5.07, 1.916, 15.289], [2.68, 9.256, 8.253], [2.382, 3.722, 9.836], [1.781, 8.301, 13.761], [8.463, 1.604, 10.431], [7.784, 0.582, 7.731], [1.443, 4.853, 6.341], [3.001, 4.612, 5.831], [2.09, 9.132, 19.467], [8.394, 4.509, 5.327], [8.338, 4.94, 8.576], [3.43, 1.327, 7.526], [1.965, 6.646, 8.811], [0.536, 7.417, 8.868], [5.955, 7.473, 19.301], [4.382, 4.26, 8.129], [9.249, 4.097, 9.639], [0.031, 8.687, 7.998], [7.431, 8.528, 7.574], [2.391, 9.616, 9.8], [2.287, 9.318, 12.638], [4.443, 3.168, 14.493], [0.649, 3.451, 6.249], [0.347, 5.81, 5.538], [7.003, 9.962, 9.889], [4.195, 2.248, 6.438], [9.213, 5.822, 5.853], [9.158, 5.789, 7.48], [1.784, 3.142, 11.22], [9.852, 1.128, 6.005], [3.867, 6.284, 12.414], [0.147, -0.12, 15.325], [8.248, 0.815, 6.178], [3.086, 7.684, 8.192], [8.273, 8.459, 6.158], [10.147, 2.132, 8.281], [2.341, 6.001, 11.987], [3.947, 3.45, 9.472], [3.798, 1.894, 8.998], [7.296, 0.608, 11.047], [0.488, 9.004, 14.497], [6.265, 7.983, 11.558], [8.823, 0.787, 21.218], [4.9, 9.624, 21.919], [7.768, 4.734, 17.811], [3.626, 2.481, 23.117], [5.099, 5.944, 21.606], [3.515, 7.626, 17.286], [9.207, 7.673, 20.8], [4.211, 3.331, 18.23], [-0.164, -0.158, 19.28], [9.941, 5.238, 19.241], [7.361, 10.158, 18.842], [2.519, 7.506, 22.863], [9.948, 4.262, 14.752], [0.731, 4.157, 21.424], [4.993, 2.411, 21.576], [7.453, 0.744, 22.755], [0.062, 6.153, 21.406], [3.585, -0.092, 17.747], [0.172, 3.785, 17.27], [1.778, 0.352, 18.566], [2.279, 4.16, 22.726], [3.08, 9.461, 23.312], [8.516, 3.499, 20.86], [6.858, 6.854, 20.497], [10.161, 2.355, 21.683], [5.536, 0.271, 18.453], [5.698, 7.892, 22.408], [6.548, 5.732, 23.104], [3.485, 4.064, 21.081], [6.014, 4.13, 21.199], [2.061, 4.483, 15.358], [8.413, 9.265, 22.717], [0.825, 8.102, 21.954], [9.357, 6.42, 17.533], [0.102, 2.525, 19.606], [5.539, 7.105, 13.388], [8.862, 3.377, 18.854], [7.674, 7.366, 22.278], [5.106, 2.038, 16.943], [8.822, 2.414, 23.236], [5.846, 9.834, 16.635], [1.148, 2.49, 23.289], [1.25, 5.915, 23.167], [0.803, 0.498, 21.748], [5.066, 8.951, 14.17], [6.534, 5.859, 16.637], [8.59, 1.831, 17.64], [2.47, 2.406, 18.564], [9.91, 9.594, 21.155], [3.553, 7.534, 21.205], [4.775, 6.327, 19.42], [4.083, 9.336, 15.908], [5.837, -0.199, 23.494], [3.326, 5.921, 16.194], [6.602, 1.727, 14.74], [5.201, 8.912, 19.609], [5.123, 6.482, 15.276], [1.295, 4.183, 19.177], [2.929, 7.41, 19.248], [2.754, 5.0, 17.995], [7.585, 4.058, 22.602], [7.905, 10.113, 12.23], [6.116, 0.683, 21.19], [1.603, 6.141, 19.984], [9.044, 10.368, 15.715], [6.347, 2.496, 23.085], [8.978, 5.79, 22.614], [3.503, 0.685, 21.241], [3.704, 5.772, 23.125], [8.984, 10.247, 17.844], [2.378, 0.88, 22.887], [5.236, 2.169, 19.425], [5.72, 3.342, 12.658], [0.604, 8.734, 11.079], [9.388, 8.274, 17.753], [7.039, 9.965, 14.648], [0.388, 1.275, 14.589], [8.856, 6.055, 13.591], [3.918, 0.728, 15.046], [2.309, 2.419, 14.213], [0.512, 6.195, 16.434], [2.683, 2.062, 11.978], [5.65, 6.082, 10.402], [6.641, 5.443, 12.964], [8.251, 6.289, 15.796], [2.767, 7.746, 14.903], [8.882, 2.318, 15.434], [3.739, 0.126, 11.45]]}, "run_times": ["melt and quench of 2 cells with the learned potential PET-MAD, 64 runs (160 atoms): 2,224 to 5,007 s each on 4 vCPUs (AMD EPYC, Intel Xeon).", "r²SCAN relaxation, 128 runs (160 atoms): 94 to 841 s each on 16 vCPUs (AMD EPYC, Intel Xeon).", "HSE06 single point, 4 runs (160 atoms): 440 to 697 s each on 16 vCPUs (AMD EPYC, Intel Xeon)."]}